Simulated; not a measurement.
{"material": "amorphous Si₁₈Sb₅Te₅₁.₆Se₂₅.₄", "family": "chalcogenide glasses", "design": {"Ge": 0, "As": 0, "Sb": 5, "Si": 18, "Ga": 0, "chalcogens": {"Te": 67, "Se": 33}}, "nominal_atomic_percent": {"Si": 18, "Sb": 5, "Te": 51.59, "Se": 25.41}, "method": "One small cell of this glass, which a learned potential quenched from the melt. r²SCAN-D3 in the DFT code relaxed the atoms without spin, in a cell whose volume the potential had set, and HSE06 was run on the result. A gap lies between a cell's highest filled and lowest empty levels at Γ. The gap without tail states leaves about four orbitals per hundred atoms out of each band. The formation energy is from the elements' crystals, with no correction. The quench is many orders of magnitude faster than any real melt's, and the glass has no hydrogen or pores, so a deposited film may be denser or lighter. This composition may crystallise or unmix when it is really melted. In tests r²SCAN-D3 lowered the potential's resting cells by 20 to 75 meV/atom, so the potential's structures are approximate. No glass with Sb and without Ge was compared with measurements. In such selenides this potential has given Sb four Se at 2.72 Å, where measured Ge–Ga–Sb–Se glasses have three at 2.58 Å, so this network may be its artefact.", "check_against_measurements": "None of these values has been checked against measurements.", "atoms_in_the_cell": {"Sb": 4, "Se": 20, "Si": 14, "Te": 41}, "shows_crystalline_order": false, "formation_energy_ev_per_atom": -0.103, "r2scan_gap_ev": 1.033, "r2scan_gap_without_tail_states_ev": 1.359, "hse06_gap_ev": 1.503, "hse06_gap_without_tail_states_ev": 1.817, "relaxation": {"converged": true, "steps": 16, "energy_change_ev": -1.78, "largest_force_left_ev_per_angstrom": 0.057}, "structure_from_the_learned_potential": {"cubic_cell_side_angstrom": 14.093, "positions_angstrom": {"Sb": [[13.075, 5.93, 1.095], [3.213, 4.648, 3.785], [13.909, 4.98, 9.992], [8.255, 4.071, 13.854]], "Se": [[4.897, 12.635, 3.797], [0.772, 11.74, 8.329], [11.33, 11.956, 13.614], [3.286, 5.189, 8.885], [6.34, 13.833, 10.714], [4.181, 11.183, 7.493], [9.217, 11.658, 10.728], [9.658, 1.211, 10.022], [3.366, 10.024, 0.888], [3.558, 11.527, 10.999], [0.31, 10.266, 12.442], [3.339, 1.797, 10.387], [14.066, 13.56, 1.64], [10.737, 13.538, 2.753], [2.06, 8.453, 9.213], [0.345, 13.722, 11.845], [2.86, 0.48, 6.934], [1.885, 3.731, 5.822], [2.72, 4.948, 12.541], [13.709, 2.75, 8.619]], "Si": [[4.0, 7.275, 9.585], [11.951, 13.73, 0.822], [11.662, 3.488, 7.979], [12.864, 13.377, 3.582], [5.581, 1.704, 9.815], [12.951, 11.982, 11.992], [5.494, 9.785, 1.705], [2.643, 10.665, 9.101], [9.83, 2.042, 7.914], [1.757, 1.521, 5.212], [8.33, 13.47, 9.641], [3.792, 3.993, 10.779], [1.772, 12.008, 12.346], [2.342, 12.351, 6.776]], "Te": [[5.271, 6.333, 5.939], [8.059, 3.792, 7.443], [6.965, 13.38, 2.407], [9.76, 10.512, 4.831], [5.653, 10.155, 4.199], [3.039, 1.083, 3.08], [1.637, 3.18, 1.902], [11.769, 4.794, 5.805], [9.965, 0.192, 6.199], [6.625, 9.342, 11.503], [13.225, 11.172, 4.739], [11.653, 11.747, 9.823], [5.829, 3.572, 1.141], [11.973, 8.58, 7.843], [9.646, 7.637, 13.451], [7.959, 12.69, 7.271], [13.319, 1.112, 5.275], [13.617, 6.598, 6.86], [5.949, 7.308, 1.442], [11.068, 4.979, 9.942], [6.595, 2.671, 3.628], [1.62, 7.043, 1.019], [5.915, 2.03, 7.302], [8.872, 1.337, 13.943], [1.877, 11.612, 4.418], [12.324, 7.443, 12.919], [9.597, 8.284, 6.467], [11.568, 1.797, 13.646], [7.189, 11.291, 0.563], [3.182, 12.517, 0.299], [6.321, 3.821, 10.996], [1.879, 7.164, 3.729], [4.707, 7.367, 12.032], [9.734, 5.071, 2.029], [7.113, 7.152, 4.07], [12.421, 7.9, 3.07], [8.661, 7.586, 10.84], [9.359, 3.009, 3.792], [10.061, 9.124, 2.398], [6.032, 7.845, 8.192], [0.374, 3.718, 12.512]]}}, "structure_relaxed_by_dft": {"cubic_cell_side_angstrom": 14.093, "positions_angstrom": {"Sb": [[12.918, 5.885, 1.051], [3.218, 4.742, 3.811], [13.796, 5.197, 10.009], [8.403, 3.979, 13.564]], "Se": [[5.019, 12.739, 3.699], [0.755, 11.8, 8.323], [11.573, 11.401, 14.01], [3.076, 5.214, 8.782], [6.256, 13.811, 10.603], [4.204, 11.619, 7.539], [9.183, 12.018, 11.302], [9.555, 1.42, 10.015], [3.663, 9.863, 1.101], [3.577, 11.469, 10.959], [0.422, 9.946, 12.232], [3.33, 1.768, 10.267], [14.078, 13.535, 1.707], [10.684, 13.404, 2.758], [2.06, 8.56, 8.761], [0.354, 13.411, 12.127], [2.405, 0.67, 6.935], [1.636, 3.945, 5.744], [2.93, 4.773, 12.473], [13.612, 2.984, 8.595]], "Si": [[3.863, 7.291, 9.416], [11.966, 13.442, 0.863], [11.49, 3.676, 8.105], [12.826, 13.407, 3.605], [5.553, 1.676, 9.629], [12.958, 11.648, 12.212], [5.756, 9.881, 2.042], [2.661, 10.769, 8.992], [9.853, 2.008, 7.82], [1.498, 1.753, 5.129], [8.387, 13.572, 9.788], [3.874, 3.958, 10.562], [1.873, 11.698, 12.432], [2.251, 12.489, 6.701]], "Te": [[5.29, 6.064, 6.069], [7.942, 3.464, 6.991], [6.992, 13.651, 2.31], [9.876, 10.463, 4.908], [5.755, 10.41, 4.512], [2.902, 1.311, 3.101], [1.875, 3.498, 1.705], [11.41, 5.096, 5.994], [10.637, 14.044, 6.595], [6.487, 9.325, 11.216], [13.174, 11.256, 4.874], [11.456, 11.683, 10.148], [5.964, 3.294, 0.691], [12.159, 8.756, 8.27], [9.389, 7.776, 13.414], [8.265, 12.799, 7.404], [13.067, 1.529, 4.84], [13.457, 6.647, 6.888], [6.121, 7.374, 1.876], [10.979, 4.939, 10.258], [6.78, 2.902, 3.376], [1.552, 6.84, 0.818], [5.708, 1.86, 7.104], [8.866, 1.219, 13.675], [1.84, 11.466, 4.467], [12.102, 7.637, 13.048], [9.715, 8.765, 7.145], [11.624, 1.317, 13.438], [7.449, 11.267, 0.828], [3.188, 12.278, 0.406], [6.384, 3.867, 10.608], [1.92, 7.277, 3.493], [4.459, 7.508, 11.865], [9.681, 5.074, 1.737], [7.281, 7.118, 4.375], [12.6, 7.568, 3.321], [8.497, 7.523, 10.738], [9.526, 2.753, 3.196], [9.995, 8.634, 2.851], [5.938, 7.932, 8.1], [0.625, 3.647, 12.28]]}}, "run_times": ["a learned potential's quench at 0.5 K/ps in LAMMPS, 4 melts to a run, 4 runs (399 to 401 atoms): 5,230 to 6,349 s each on 4 vCPUs (AMD EPYC).", "a learned potential's quench of 6 small cells in LAMMPS (79 atoms): 232 s on 4 vCPUs (AMD EPYC).", "r²SCAN-D3 relaxation, 6 runs (79 to 82 atoms): 244 to 588 s each on 16 vCPUs (AMD EPYC).", "r²SCAN-D3 single point, 6 runs (79 to 82 atoms): 10 to 18 s each on 16 vCPUs (AMD EPYC).", "HSE06 single point, 6 runs (79 to 82 atoms): 28 to 52 s each on 16 vCPUs (AMD EPYC)."]}